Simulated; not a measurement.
{"formula": "Re3As7", "space_group": "Im-3m", "property": "dilute substitutional solute", "of": {"solute": "Mo"}, "method": {"name": "r²SCAN supercell, relaxed in a fixed cell and corrected for its strain", "program": "dft", "known_error": "In pure non-magnetic metals, plain r²SCAN missed 22 measured heats of solution by 0.13 eV on average and up to 0.5, 32 changes of volume by 0.6 Å³ and up to 3.8, with transition metals' the worst, and 18 bindings with a vacancy by 0.07 eV and up to 0.2, and all three heats at saturation were 0.3 to 0.7 eV too high; no compound was checked."}, "notes": ["One atom of Mo took the place of one of Re or As in a supercell of 80 atoms that repeats every 12.4 Å, and the atoms were relaxed in the fixed cell. Each of three unlike sites was calculated.", "An element's sites are numbered in the order in which the structure lists them.", "The values leave out spin–orbit coupling."], "structure": {"cell": {"a": 8.794}, "sites": [["Re", "12e", 0.3407, 0, 0], ["As", "12d", 0.25, 0, 0.5], ["As", "16f", 0.1659, 0.1659, 0.1659]], "relaxed_in": "r²SCAN", "starting_structure": "a measured one from the Crystallography Open Database"}, "values": {"replaces": "Re", "heat_of_solution_from_its_element_eV": -1.53, "chemical_potential_of_the_replaced_atom_for_that_heat_from_its_element_eV": -0.35, "heat_of_solution_at_saturation_eV": -0.72, "change_of_volume_Å3_per_solute_atom": 0.0}, "ground_state": {"method": "r²SCAN", "program": "dft", "energy_above_hull_meV_per_atom": 29, "magnetic_order": "none"}, "notes_on_the_results": {"notes": ["Its heat of solution on Re is −1.53 eV, counted from bcc Mo (space group Im-3m), so dissolving it gives off heat. By these energies the host lies above a mixture of other phases, and so can't grow in equilibrium. The conditions that those would set stand in for its growth, with a chemical potential, counted from the element at 0 K, of −0.35 eV for Re. The heat would be 0.14 eV on As2 and 0.80 eV on As1. At saturation the heat on Re is −0.72 eV, with chemical potentials, counted from the elements at 0 K, of −0.80 eV for Mo and −0.35 eV for Re, in equilibrium with elemental As, solid Re₆As₁₃ (structure by analogy) and solid MoAs₂ from the Materials Project. That heat depends on how stable solid Re₆As₁₃ really is, for which only a predicted structure was used. With little or no cost even then, it may dissolve far beyond the dilute limit, or form a compound that isn't listed. The host lies 29 meV per atom above its competing phases of other formulas, and is taken as level with them for the chemical potentials, which is a convention: setting them by the host and some of those phases could move a heat by many times that much.", "With the Mo on Re, relaxing moves the nearest atoms: 8 As by under 0.01 Å; 1 Re by 0.02 Å outwards. The Mo stays on the site, and as nearest neighbours has 8 As at 2.58 to 2.61 Å and 1 Re at 2.82 Å. By the cell's stress and the host's bulk modulus, each atom of Mo would hardly change the crystal's volume, by 0.0 Å³. The Mo has next to no moment.", "On As2 the Mo would change the volume by −0.2 Å³, has next to no moment, and has 3 Re at 2.59 Å and 4 As at 2.68 to 2.73 Å. On As1 it would change the volume by −1.9 Å³, has a moment of 1.99 μB, and has 4 Re at 2.76 Å and 12 As at 3.00 to 3.31 Å.", "No site between the atoms was calculated. Each cell was relaxed again after the Mo had been pushed 0.3 Å off its place, so that no symmetry could hold it. That gained no more than 0.02 eV. A lower form may still have been missed. Zero-point motion and the entropy of vibrations are left out."]}, "run_times": {"this_property": ["Choice of a supercell: 2 s on 16 vCPUs (AMD EPYC).", "r²SCAN single point, 9 runs: from 11 s (20 atoms, 500 k-points) to 7.2 min (80 atoms, 5×5×5 k-mesh, spin-polarised) on 16 vCPUs, summing to 21 min.", "r²SCAN relaxation in a fixed cell, 10 runs (80 atoms, 16 k-points): from 46 s (5 steps) to 11 min (spin-polarised, 6 steps) on 16 vCPUs (Intel Xeon), summing to 29 min.", "Together these used 13 vCPU-hours.", "Its runs, timed or not, include those on the perfect crystal, but not any shared ones behind its elements' energies and its competing phases."]}}